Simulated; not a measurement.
{"formula": "Cu6SnSi", "space_group": "Pmm2", "property": "Bader charges", "method": {"name": "r²SCAN, with Bader's analysis of the density", "program": "our DFT code", "known_error": "In our tests on over 100 crystals, our DFT code's and VASP's mean charges of an element differed by 0.01 e in the median, and by about 0.3 e at most, in perchlorates, where our DFT code's match a calculation with all the electrons."}, "notes": ["Sites are numbered by element in the order of the structure's list, and are given only where an element's atoms differ by 0.05 e or more.", "A Bader charge is not an oxidation state: in a salt it's usually smaller, and in an alloy it also counts how the atoms share the space.", "Our own script averages the atoms' charges, and gives any maximum of the density on a bond between two like atoms of a non-metal or metalloid to those atoms.", "Electrons between the atoms, as in an electride, count as an atom's unless the density has a maximum there.", "The values leave out spin–orbit coupling.", "The remaining notes are on the crystal's structure and ground state.", "r²SCAN puts grey tin, the reference for Sn, about 0.1 eV per atom too far below white tin, the metal (against the real difference in Mehl et al., arXiv:2010.07168). So a metal's formation energy can be about 0.1 eV too high for each Sn atom, as our fit to measured intermetallics also finds, with a wide scatter. That changes its energy above the hull only where elemental Sn is a competing phase."], "values": {"mean_charges_e": {"Cu": -0.04, "Sn": 0.26, "Si": -0.02}, "charges_of_unlike_sites_e": {"Cu1": -0.03, "Cu2": -0.01, "Cu3": -0.04, "Cu4": -0.06}, "mean_basin_volumes_Å3": {"Cu": 11.9, "Sn": 17.4, "Si": 14.2}}, "structure": {"cell": {"a": 4.145, "b": 5.482, "c": 4.533}, "sites": [["Cu", "1a", 0, 0, 0], ["Cu", "1d", 0.5, 0.5, 0.3516], ["Cu", "2g", 0, 0.2286, 0.4821], ["Cu", "2h", 0.5, 0.2266, 0.8121], ["Sn", "1b", 0, 0.5, 0.9705], ["Si", "1c", 0.5, 0, 0.3209]], "relaxed_in": "r²SCAN", "starting_structure": "a calculated one from the Alexandria database"}, "ground_state": {"method": "r²SCAN", "program": "our DFT code", "energy_above_hull_meV_per_atom": 59, "magnetic_order": "none"}, "run_times": {"this_property": ["Our DFT code, r²SCAN single point with Bader charges (8 atoms, 864 k-points): 68 s on 4 vCPUs (AMD EPYC)."]}}